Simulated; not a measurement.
{"formula": "Pb4Bi2Te2Se5", "space_group": "R-3m", "property": "Bader charges", "method": {"name": "r²SCAN+rVV10, with Bader's analysis of the density", "program": "our DFT code", "known_error": "In our tests on over 100 crystals, our DFT code's and VASP's mean charges of an element differed by 0.01 e in the median, and by about 0.3 e at most, in perchlorates, where our DFT code's match a calculation with all the electrons."}, "notes": ["A Bader charge is not an oxidation state: in a salt it's usually smaller, and in an alloy it also counts how the atoms share the space.", "Our own script averages the atoms' charges, and gives any maximum of the density on a bond between two like atoms of a non-metal or metalloid to those atoms.", "The values leave out spin–orbit coupling.", "The remaining notes are on the crystal's structure and ground state.", "The ground state's two gaps alone don't show whether spin–orbit coupling has inverted the bands.", "Without spin–orbit coupling, the gap in r²SCAN+rVV10 of a compound of Pb, Bi or Po can be far wider than the real one, as it is in PbTe and Bi₂Te₃.", "With spin–orbit coupling a gap in r²SCAN+rVV10 is usually too narrow, unless the bands are inverted, so it needn't be nearer the real one than the gap without."], "structure": {"cell": {"a": 4.326, "c": 73.503}, "sites": [["Pb", "6c", 0, 0, 0.0728], ["Pb", "6c", 0, 0, 0.3091], ["Bi", "6c", 0, 0, 0.4553], ["Te", "6c", 0, 0, 0.1456], ["Se", "3a", 0, 0, 0], ["Se", "6c", 0, 0, 0.2365], ["Se", "6c", 0, 0, 0.3818]], "relaxed_in": "r²SCAN+rVV10", "starting_structure": "a guess, made by putting other elements into another crystal's structure, and relaxing or resizing it with learned potentials"}, "values": {"mean_charges_e": {"Pb": 0.94, "Bi": 0.89, "Te": -0.45, "Se": -0.93}, "mean_basin_volumes_Å3": {"Pb": 25.6, "Bi": 26.2, "Te": 41.5, "Se": 31.9}}, "ground_state": {"method": "r²SCAN+rVV10", "program": "our DFT code", "energy_above_hull_meV_per_atom": 0, "magnetic_order": "none"}, "run_times": {"this_property": ["Our DFT code, r²SCAN+rVV10 single point with Bader charges (13 atoms, 121 k-points): 58 s on 4 vCPUs (Intel Xeon)."]}}